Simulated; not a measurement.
{"material": "amorphous Pb₂₈Bi₂₄Ti₁₃Te₃₅ oxide", "family": "optical oxide films and glasses", "design": {"base": "Te", "second": "Ti", "second_percent": 13, "third": "Pb", "third_percent": 28, "fourth": "Bi", "fourth_percent": 24}, "nominal_atomic_percent": {"Bi": 9.23, "O": 61.54, "Pb": 10.77, "Te": 13.46, "Ti": 5.0}, "method": "The learned potential PET-MAD-S 1.6 cooled 6 melts of about 100 atoms (starting temperature 3800 to 4400 K) at 84 to 96 K/ps, with its pressure corrected to DFT's, to 45% of their starting temperature, and then to 300 K in a few ps. r²SCAN+rVV10 then relaxed each glass's atoms and volume at 0 K. Springs kept the hot anions from pairing. So fast a quench leaves more disorder than a real glass has, and the composition may really crystallise or unmix. VASP then calculated the cells in r²SCAN+rVV10 at one k-point, without spin. A cell counts as relaxed if no force is over 0.15 eV/Å. A learned potential proposes how the ions follow a strain or a field, and directions in which it slides are pinned. That can leave one cell's modulus a fifth too high. The moduli are Voigt's averages, an upper bound. Neighbours are counted within 1.32 times the cation's usual distance to its three nearest anions, and their means are over the cations. The mean bond length averages each kind of bond's median. The formation energy is from the elements' crystals and molecules, whose runs had their own cutoff and k-meshes, with no correction. The electrons' responses are plain r²SCAN's. ε∞ and the Born charges are from our DFT code, by perturbation theory on a 3×3×3 mesh, and the ions' part of κ from its r²SCAN+rVV10 forces at one k-point. For the charges and the ions' part, our DFT code first relaxed each cell's atoms and volume again, in r²SCAN+rVV10. ε∞, the other values and any relaxed structure shown are of the cells as VASP had relaxed them. The spectrum is VASP's, of independent electrons on a 2×2×2 mesh, with the empty bands raised by HSE06's shift. Tauc's line is fitted where α is 30,000 to 200,000 per cm, and no gap is given where it ends well below the cells' lowest transitions. The index is at 633 nm, from our DFT code's ε∞, with that spectrum's dispersion.", "check_against_measurements": {"summary": "Against measurements on dense films and bulk glasses of oxides and oxynitrides, this method's mean error, and its root-mean-square error in a change, were: density 1% low and 5% (45 cases); Young's modulus 18% low and 21% (29 cases); index 1% high and 3% (34 cases); dielectric constant κ 3% low and 37% (76 cases); Tauc gap 13% low and 23% (31 cases, and 1 with no value). Over amorphous materials of all sorts, they were 1% high and 2% for 50 bond lengths, and 1% high and 13% for 53 coordination numbers. No formation energy or thermal conductivity was compared. Those cases had ε∞, the Born charges and the forces from VASP, so the index and κ with our DFT code's haven't been compared with measurements.", "properties": {"density": {"bar": "met", "least_change_taken_as_resolved": "12%"}, "Young's modulus": {"bar": "missed, with an error in a change of 21% (23% among films), against a bar of 11% and 64% for predicting no change", "least_change_taken_as_resolved": "26%"}, "refractive index": {"bar": "missed, with an error in a change of 4.1% among films, against a bar of 3.5% and 19% for predicting no change", "least_change_taken_as_resolved": "7%"}, "dielectric constant κ": {"bar": "missed, with an error in a change of 37% (45% among films), against a bar of 15% and 90% for predicting no change", "least_change_taken_as_resolved": "57%"}, "Tauc gap": {"bar": "missed, with an error in a change of 23%, against a bar of 9% and 39% for predicting no change", "least_change_taken_as_resolved": "26%"}, "mean bond length": {"bar": "missed, with an error in a change of 2.7% among films, against a bar of 2% and 22% for predicting no change", "least_change_taken_as_resolved": "4%"}, "mean coordination number": {"bar": "missed, with an error in a change of 13% (15% among films), against a bar of 10% and 69% for predicting no change", "least_change_taken_as_resolved": "17%"}}}, "density_g_per_cm3": {"mean": 6.879, "standard_error": 0.047, "cells": 6}, "youngs_modulus_gpa": {"mean": 40.749, "standard_error": 1.584, "cells": 6}, "refractive_index": {"mean": 2.267, "standard_error": 0.014, "cells": 4}, "static_dielectric_constant": {"mean": 26.1, "standard_error": 2.004, "cells": 4}, "tauc_gap_ev": {"mean": 3.449, "standard_error": 0.041, "cells": 4}, "mean_coordination": {"mean": 4.866, "standard_error": 0.06, "cells": 6}, "mean_bond_length_angstrom": {"mean": 2.219, "standard_error": 0.006, "cells": 6}, "formation_energy_ev_per_atom": {"mean": -1.546, "standard_error": 0.006, "cells": 6}, "reuss_lower_bound_on_youngs_modulus_gpa": 36.574, "neighbours": {"Bi": {"O": {"number": 5.661, "median_distance_angstrom": 2.335}}, "O": {"Bi": {"number": 0.854, "median_distance_angstrom": 2.335}, "Pb": {"number": 0.97, "median_distance_angstrom": 2.504}, "Te": {"number": 0.795, "median_distance_angstrom": 1.907}, "Ti": {"number": 0.423, "median_distance_angstrom": 1.916}}, "Pb": {"O": {"number": 5.538, "median_distance_angstrom": 2.504}}, "Te": {"O": {"number": 3.642, "median_distance_angstrom": 1.907}}, "Ti": {"O": {"number": 5.233, "median_distance_angstrom": 1.916}}}, "spectrum": {"note": "Near and below the gap it includes the defect states that so fast a quench leaves.", "photon_energy_ev": [2.4, 2.9, 3.4, 3.9, 4.4, 4.9, 5.4, 5.9, 6.4], "epsilon_2": [0.0, 0.0, 0.014, 0.619, 2.265, 3.702, 5.131, 5.983, 6.365]}, "notes_on_the_results": {"remarks": ["HSE06's highest filled and lowest empty levels at Γ, which may be a defect's, lie 3.54, 3.62, 3.67, 3.33 eV apart in the cells. It puts the six levels on each side of the gap 0.79 eV further apart, on average, than r²SCAN does.", "Tauc's line is fitted to the cells' mean r²SCAN spectrum of independent electrons, raised by that much, where α is 30,000 to 200,000 cm⁻¹. α first reaches 10,000 cm⁻¹ at 3.65 eV and 100,000 cm⁻¹ at 4.15 eV.", "The cells' own indices are 2.305, 2.268, 2.244, 2.250, and those cells' mean density is 6.863 g/cm³."]}, "run_times": ["r²SCAN response to a field in our DFT code, 8 runs (96 to 104 atoms): 37 to 46 s each on one H100.", "r²SCAN+rVV10 relaxation in our DFT code, 4 runs (96 to 104 atoms): 80 to 553 s each on 8 vCPUs (AMD EPYC, Intel Xeon).", "r²SCAN+rVV10 force constants in our DFT code, along moves proposed by the learned potential PET-MAD-S 1.6, 4 runs (96 to 104 atoms): 171 to 656 s each on 8 vCPUs (AMD EPYC, Intel Xeon)."]}